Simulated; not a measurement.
{"formula": "BaAgSi2", "space_group": "Cmcm", "property": "electric field gradients and quadrupole couplings", "method": {"name": "r²SCAN", "program": "dft", "known_error": "In our tests on 74 crystals, 83 quadrupole couplings of various elements lay typically 10% from the measured ones, and within 25% four times in five, though small ones can be far off."}, "notes": ["The gradients are for atoms at rest. Vzz is the tensor's principal value of largest size. A coupling is the size of eQVzz/h, for the isotope's tabulated quadrupole moment Q (Stone, IAEA, INDC(NDS)-0833, 2021). A site's number counts its element's sites in the structure's order."], "caution": "Some of these results are doubtful; see the notes after them.", "structure": {"cell": {"a": 4.79, "b": 17.507, "c": 4.451}, "sites": [["Ba", "4c", 0, 0.1047, 0.25], ["Ag", "4c", 0, 0.7463, 0.25], ["Si", "4c", 0, 0.3301, 0.25], ["Si", "4c", 0, 0.4657, 0.25]], "relaxed_in": "r²SCAN", "starting_structure": "a calculated one from the Alexandria database"}, "values": {"sites": {"Ba": {"Vzz_1e21_V_per_m2": -1.65, "asymmetry": 0.32, "Vzz_axis": "along a", "isotope": "137Ba", "quadrupole_coupling_size_MHz": 9.41, "highest_NQR_line_MHz": 4.78}, "Ag": {"Vzz_1e21_V_per_m2": 2.85, "asymmetry": 0.62}, "Si1": {"Vzz_1e21_V_per_m2": -2.21, "asymmetry": 0.31}, "Si2": {"Vzz_1e21_V_per_m2": 3.78, "asymmetry": 0.49}}}, "ground_state": {"method": "r²SCAN", "program": "dft", "energy_above_hull_meV_per_atom": 69, "magnetic_order": "none"}, "notes_on_the_results": {"notes": ["At Ag, Si1 and Si2, a coarser mesh of k-points may change the gradient by up to a quarter, or by 0.04 × 10²¹ V/m² where it is small."]}, "run_times": {"this_property": ["r²SCAN single point with electric field gradients, 2 runs (8 atoms): 10 s (1,050 k-points) and 23 s (2,160 k-points) on 16 vCPUs (Intel Xeon)."]}}